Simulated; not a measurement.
{"formula": "BiMo2O7(O3)", "space_group": "P2_1/m", "property": "one free layer's structure and bands, and the energy to peel it off the crystal", "method": {"name": "r²SCAN+rVV10, with HSE06 for the gap that is marked so", "program": "dft", "known_error": "Layers with moments or a Hubbard U are all but untested against measurement, and in our tests of r²SCAN+rVV10 on others its exfoliation energies lay within the wide scatter of measurements for three crystals and 35% under the one measurement for a fourth, the gaps of 11 monolayers were on average a fifth narrower than tunnelling spectra give on a substrate (which itself narrows them), and the ionisation energies of three dichalcogenides were within 0.15 eV of the usual values on a substrate, so that with the narrow gaps their affinities came out 0.4 to 0.6 eV too large, while wide-gap BN's ionisation energy was 1.5 eV too small. Those tests were all without HSE06."}, "notes": ["Here k is in the reciprocal vectors of the layer's cell.", "The layer's other figures leave out spin–orbit coupling.", "The free layer keeps the order of spins that it has within the crystal, and no other was tried.", "The layer was relaxed with about 14 Å of vacuum between its images, keeping its symmetry, and wasn't tested for distortions or unstable vibrations. Its cell is converged to about 0.3% by its stress, with any steps made between relaxations in fixed cells.", "The space group and the ground state are the bulk crystal's, as are the sizes of the errors in the later notes, though their warnings about the method hold for the layer too.", "The remaining notes are on the crystal's structure and ground state.", "r²SCAN+rVV10 can choose the wrong magnetic order, or give one to a crystal that really has none."], "caution": "Some of these results are doubtful; see the notes after them.", "values": {"exfoliation_energy_meV_per_Å2": 27.9, "exfoliation_energy_meV_per_atom": 78, "exfoliation_energy_without_relaxing_the_layer_meV_per_Å2": 35.4, "layer_band_gap_eV": 1.76, "layer_gap_is_direct": false, "layer_least_direct_gap_within_one_spin_eV": 2.27, "layer_valence_top_at": "Γ", "layer_conduction_bottom_at": "a point near k = (0.38, 0.06)", "layer_band_gap_hse06_eV": 3.39, "layer_band_gap_with_spin_orbit_eV": 1.75, "layer_ionisation_energy_eV": 7.27, "layer_electron_affinity_eV": 5.52, "layer_magnetic_order": "ferromagnetic", "layer_net_moment_μB_per_formula_unit": 1.0, "layer_thickness_between_outermost_nuclei_Å": 5.43, "layer_strain_when_freed_percent": {"least": 0.8, "greatest": 1.3}, "layer_spacing_in_the_crystal_Å": 4.99, "shortest_contact_between_layers_Å": 2.7}, "structure": {"free_layer": {"layer_group_in_its_standard_setting": "p2_1/m11", "cell": {"a": 6.449, "b": 11.6, "gamma": 90.0}, "columns": ["element", "x", "y", "height_Å", "moment_within_its_sphere_μB"], "atoms": [["Bi", 0.8109, 0.25, -0.102, 0.0], ["Bi", 0.1891, 0.75, 0.102, 0.0], ["Mo", 0.6575, 0.5931, -0.597, 0.0], ["Mo", 0.6575, 0.9069, -0.597, 0.0], ["Mo", 0.3425, 0.0931, 0.597, 0.0], ["Mo", 0.3425, 0.4069, 0.597, 0.0], ["O", 0.1868, 0.75, -2.716, 0.32], ["O", 0.6972, 0.5977, -2.254, 0.0], ["O", 0.6972, 0.9023, -2.254, 0.0], ["O", 0.185, 0.6557, -1.944, 0.17], ["O", 0.185, 0.8443, -1.944, 0.17], ["O", 0.5425, 0.75, -0.371, 0.01], ["O", 0.6288, 0.0687, -0.293, 0.0], ["O", 0.6288, 0.4314, -0.293, 0.0], ["O", 0.1088, 0.1229, -0.207, 0.0], ["O", 0.1088, 0.3771, -0.207, 0.0], ["O", 0.8912, 0.6229, 0.207, 0.0], ["O", 0.8912, 0.8771, 0.207, 0.0], ["O", 0.3712, 0.5686, 0.293, 0.0], ["O", 0.3712, 0.9314, 0.293, 0.0], ["O", 0.4575, 0.25, 0.371, 0.01], ["O", 0.815, 0.1557, 1.944, 0.17], ["O", 0.815, 0.3444, 1.944, 0.17], ["O", 0.3028, 0.0977, 2.254, 0.0], ["O", 0.3028, 0.4023, 2.254, 0.0], ["O", 0.8132, 0.25, 2.716, 0.32]], "relaxed_in": "r²SCAN+rVV10"}, "bulk_crystal": {"cell": {"a": 5.701, "b": 11.502, "c": 6.155, "beta": 115.14}, "sites": [["Bi", "2e", 0.2461, 0.25, 0.1433], ["Mo", "4f", 0.4087, 0.596, 0.2952], ["O", "2e", 0.5148, 0.25, 0.5536], ["O", "2e", 0.9468, 0.25, 0.4288], ["O", "4f", 0.0144, 0.154, 0.3453], ["O", "4f", 0.079, 0.6168, 0.1369], ["O", "4f", 0.4479, 0.0662, 0.3382], ["O", "4f", 0.4498, 0.1243, 0.8942]], "relaxed_in": "r²SCAN+rVV10", "starting_structure": "a calculated one from the Alexandria database"}}, "ground_state": {"method": "r²SCAN+rVV10", "program": "dft", "energy_above_hull_meV_per_atom": 133, "magnetic_order": "ferromagnetic", "kind_of_order_is_decided_in_this_method": false}, "notes_on_the_results": {"notes": ["The edges of the layer's gap belong to opposite spins.", "Where the edges lie is less sure than the gap, since other valleys may come close.", "In HSE06, by the DFT code, at the same positions and without spin–orbit coupling, the layer's gap is 3.39 eV. The crystal's gap in HSE06 is 3.20 eV.", "In the DFT code's r²SCAN+rVV10, the layer's gap is 1.75 eV with spin–orbit coupling and 1.76 eV without. The run with the coupling was started with the spins along the layer's normal.", "The shortest contact between the crystal's layers is Bi–O, which may be partly a chemical bond, unlike those in the van der Waals crystals of our tests.", "The remaining notes are on the crystal's structure and ground state.", "The magnetic order is undecided, since the lowest states are too close to rank with confidence.", "Where a spin is spread over several atoms, as here, the gap in r²SCAN+rVV10 was typically about half of HSE06's in our tests."]}, "run_times": {"this_property": ["r²SCAN+rVV10 single point, 16 runs (26 atoms, spin-polarised): from 13 s (48 k-points) to 37 s (8 k-points, cell with vacuum) on 16 vCPUs (AMD EPYC), summing to 5.8 min.", "r²SCAN+rVV10 relaxation in a fixed cell, 5 runs (26 atoms, 8 k-points, spin-polarised, cell with vacuum): from 35 s (5 steps) to 44 s (9 steps) on 16 vCPUs (AMD EPYC), summing to 3.3 min.", "r²SCAN+rVV10 single point with band energies, 7 runs (26 atoms, spin-polarised, cell with vacuum): from 39 s (6 k-points, bands at 20 k-points) to 69 s (8 k-points, bands at 34 k-points) on 16 vCPUs (AMD EPYC), summing to 6.0 min.", "HSE06 single point with band energies (26 atoms, 4 k-points, bands at 2 k-points, spin-polarised, cell with vacuum): 70 s on 32 vCPUs (AMD EPYC).", "HSE06 single point with band energies (26 atoms, 20 k-points, bands at 3 k-points, spin-polarised): 78 s on 16 vCPUs (AMD EPYC).", "r²SCAN+rVV10+SOC single point with band energies (26 atoms, 6 k-points, bands at 20 k-points, cell with vacuum): 7.8 min on 16 vCPUs (AMD EPYC).", "Together these used 7.1 vCPU-hours."]}}